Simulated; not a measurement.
{"formula": "Sb2Se3", "space_group": "C2/m", "property": "vacancy", "of": {"defect": "Se vacancy", "site": ["Se", "4i", 0.2761, 0, 0.3452], "charge": 0}, "method": {"name": "r²SCAN+rVV10 supercell, relaxed in a fixed cell", "program": "dft", "known_error": "In 25 pure metals the vacancy's energy was 0.3 eV from the measured one on average and up to 1.1 eV off, and five vacancies other than O's in compounds with a gap were 0.2 to 1.1 eV too low; no alloy or metallic compound was checked, and of magnetic compounds only two oxides, whose O vacancies were 0.3 and 0.9 eV too high."}, "notes": ["It is in a supercell of 60 atoms that repeats every 12.0 Å.", "In the compound the chemical potential of Se is at most its element's, and wherever it is lower, the vacancy costs less by as much.", "Only the neutral defect was calculated, though in a crystal with a gap a charged one may cost less.", "An element's sites are numbered in the order in which the structure lists them.", "The values leave out spin–orbit coupling.", "The remaining notes are on the crystal's structure and ground state.", "Without spin–orbit coupling, a narrow gap in r²SCAN+rVV10 of a compound of Sb, Te, Hg or Tl can be too wide as well as too narrow."], "caution": "The crystal's structure or ground state is in some doubt; see the notes after the results.", "values": {"formation_energy_with_its_atom_put_in_its_element_eV": 1.29, "the_same_with_no_atom_moved_eV": 1.68, "element_as": "trigonal Se (space group P3_121)", "change_of_net_moment_muB": 0.0}, "structure": {"cell": {"a": 14.096, "b": 4, "c": 9.913, "beta": 96.68}, "sites": [["Sb", "4i", 0.1142, 0, 0.4524], ["Sb", "4i", 0.3044, 0, 0.8632], ["Se", "4i", 0.1245, 0, 0.9616], ["Se", "4i", 0.2761, 0, 0.3452], ["Se", "4i", 0.4689, 0, 0.7088]], "relaxed_in": "r²SCAN+rVV10", "starting_structure": "a guess, made by putting other elements into another crystal's structure, and relaxing or resizing it with learned potentials"}, "ground_state": {"method": "r²SCAN+rVV10", "program": "dft", "energy_above_hull_meV_per_atom": 16, "magnetic_order": "none"}, "notes_on_the_results": {"notes": ["Of the sites that DFT relaxed, the cheapest is Se2.", "Relaxing moves the nearest atoms: 5 Sb by 0.06 Å inwards on average.", "The crystal's gap in r²SCAN+rVV10 is 0.60 eV, and the vacancy leaves no level deep in it, and no free electrons or holes. Its filled levels lie in the valence band or near it, so any electrons that it frees lie that low, which doesn't rule out a deep donor.", "A learned potential (PET-OMat) gave DFT its first guesses, and found no other low minimum by pushing the atoms around this vacancy. From the undistorted crystal, DFT reached the same energy. Also relaxed: Se1, 0.16 eV higher (its largest move is Sb's 0.35 Å and its shortest new contact is Sb–Sb at 3.41 Å); Se3, 0.40 eV higher (its largest move is Sb's 0.39 Å and its shortest new contact is Sb–Sb at 3.25 Å).", "The remaining notes are on the crystal's structure and ground state.", "The crystal lies 16 meV per atom above another structure of this formula, a measured one (COD 1537807) in space group Pnma, whose strongest bonds, judged by their lengths, form chains."]}, "run_times": {"this_property": ["The learned potential PET-OMat, relaxations of a supercell with a vacancy (59 atoms, 3 defect positions): 66 s on 16 vCPUs (AMD EPYC).", "r²SCAN+rVV10 relaxation in a fixed cell, 7 runs (9 k-points): from 77 s (59 atoms, 6 steps) to 1.9 min (60 atoms, 6 steps) on 16 vCPUs (AMD EPYC), summing to 12 min.", "r²SCAN+rVV10 single point, 17 runs: from 10 s (10 atoms, 180 k-points) to 93 s (59 atoms, 30 k-points) on 16 vCPUs (AMD EPYC), summing to 19 min.", "r²SCAN+rVV10 single point (10 atoms, 54 k-points): 21 s on 4 vCPUs (AMD EPYC).", "Together these used 8.5 vCPU-hours.", "Its runs, timed or not, include those on the perfect crystal, but not any shared ones behind its element's energy."]}}